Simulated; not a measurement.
{"formula": "I", "space_group": "Cmce", "property": "relaxed structure and ground state", "method": {"name": "HSEsol", "program": "dft", "in_general": "The crystal is relaxed with density functional theory in a plane-wave PAW code, using HSEsol, a hybrid of PBEsol with a quarter of exact exchange at short range, with spin. DFT starts from a learned potential's guess (PET-MAD or PET-OMat) where that lies near the starting structure, and from the starting structure too where the guess goes far. A few collinear magnetic orders are tried wherever a moment survives, and the relaxation keeps the starting symmetry unless such an order lowers it. All this is at 0 K, for perfectly ordered crystals, without zero-point energy, spin–orbit coupling, a Hubbard U or long-range dispersion forces. Here r²SCAN relaxes each crystal first and searches its magnetic orders. HSEsol then relaxes it again on a coarser k-mesh, and its energy is corrected to the usual mesh by the change that r²SCAN shows between the two. In HSE06, where we tested it, that leaves an error of about 2 meV per atom in an insulator, and up to 20 in a metal. Where both functionals give a crystal no moments and a gap of over 0.15 eV, and r²SCAN shows that the coarser mesh displaces its structure, that is corrected in the same way.", "caveats": ["Spin–orbit coupling, which is left out, may narrow this gap. In our tests on 207 iodides, pooled over methods from PBE and r²SCAN to hybrids and G₀W₀, it took 0.2 eV off the gap in the median, and up to 0.5.", "HSEsol keeps HSE06's screening length, which HSE06's authors chose partly by its agreement with 13 solids' measured band gaps, and this crystal may have been among them."]}, "structure": {"cell": {"a": 7.501, "b": 4.505, "c": 9.718}, "sites": [["I", "8f", 0, 0.157, 0.1198]], "relaxed_in": "HSEsol", "starting_structure": "a measured one from the Crystallography Open Database", "before_relaxation": {"space_group": "Cmce", "cell": {"a": 7.255, "b": 4.795, "c": 9.78}, "sites": [["I", "8f", 0, 0.15, 0.117]]}}, "values": {"volume_Å3_per_atom": 41.06, "density_g_per_cm3": 5.13, "formation_energy_eV_per_atom": -0.002, "band_gap_eV": 1.81, "least_direct_gap_eV": 1.99, "magnetic_order": "none"}, "measured": ["Measured at an unlisted temperature: a = 7.255 Å, b = 4.795 Å and c = 9.780 Å (Harris et al., Journal of the American Chemical Society, 1928; COD 1010091). Cells that old were often given in kX units, and so may be 0.2% too short. The relaxed volume is 3.5% smaller. In the measured cell, the relaxed fractional coordinates put every atom within 0.05 Å of its measured place."], "notes_on_the_results": {"notes": ["Relaxed I: space group Cmce, 4 atoms in the primitive cell, 41.06 Å³ per atom, 5.13 g/cm³", "Neighbours: I has 1 I at 2.72 Å.", "The strongest bonds, judged by their lengths, form separate I₂ groups, and the shortest contact between those is I–I at 3.39 Å.", "Formation energy: −0.002 eV per atom, from solid I₂ (space group Cmce).", "Magnetism: no moments.", "r²SCAN had relaxed the crystal to 44.22 Å³ per atom.", "Band gap (HSEsol): 1.81 eV, indirect, from the zone-boundary point k = (0.5, 0.5, 0.5) to a point near k = (1, 0.08, 0). The least direct gap is 1.99 eV, at Γ. Spin–orbit coupling, which is left out, may narrow this gap. In our tests on 207 iodides, pooled over methods from PBE and r²SCAN to hybrids and G₀W₀, it took 0.2 eV off the gap in the median, and up to 0.5. On this structure r²SCAN's gap is 1.27 eV, from Γ to a point near k = (1, 0.08, 0), and its least direct gap is 1.41 eV. Here k is in the reciprocal axes of the conventional cell."]}, "run_times": {"this_calculation": ["r²SCAN single point, 5 runs (4 atoms): from 3 s (32 k-points) to 11 s (240 k-points) on 4 vCPUs, summing to 35 s.", "r²SCAN relaxation, 4 runs (4 atoms): from 24 s (75 k-points, 10 steps) to 2.4 min (240 k-points, 13 steps) on 4 vCPUs, summing to 5.5 min.", "HSEsol relaxation (4 atoms, 32 k-points, 7 steps): 2.5 min on 16 vCPUs (AMD EPYC).", "HSEsol single point (4 atoms, 32 k-points): 19 s on 16 vCPUs (AMD EPYC).", "r²SCAN single point with band energies, 4 runs (4 atoms, 60 k-points): from 4 s (bands at 6 k-points) to 12 s (bands at 95 k-points) on 4 vCPUs (Intel Xeon), summing to 28 s.", "HSEsol single point with band energies (4 atoms, 108 k-points, bands at 6 k-points): 73 s on 16 vCPUs (AMD EPYC).", "Together these used 91 vCPU-minutes."]}}